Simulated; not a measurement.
{"formula": "Mn3CoAs2", "space_group": "P-4m2", "property": "magnetic moments under pressure", "method": {"name": "r²SCAN, from cells of slightly less and more volume with the shape and atoms relaxed, at 0 K", "program": "dft", "known_error": "In our tests of r²SCAN on three strongly magnetic metals, the net moment's fall with pressure was within 12% of the measured one in two of them, but three times too small in YFe₂, and in 29 crystals whose d ln m/d ln V was 1 or more, another meta-GGA found no magnetic order in half, and typically differed by a factor of two in the rest."}, "notes": ["r²SCAN can give V, Cr or Mn moments that are too large, or that the real metal lacks, and may then make it far too soft. In one test, on ten metals in which a third or more of the atoms were of those elements and had at least 1 μB, three bulk moduli were 24 to 43% below the measured ones, and the rest within 18%.", "The remaining notes are on the crystal's structure and ground state.", "r²SCAN puts the magnetic metals Cr, Fe and Co too low in energy beside many of their compounds, so one that has been made can seem unstable, most of all where that element is among its competing phases.", "r²SCAN can give a metal moments that are too large, or that the real one lacks, and can choose the wrong order.", "r²SCAN's large moments on Mn made several metals' volumes over 5% too large in our tests."], "structure": {"cell": {"a": 3.781, "c": 6.252}, "sites": [["Mn", "1a", 0, 0, 0], ["Mn", "2g", 0, 0.5, 0.3294], ["Co", "1b", 0.5, 0.5, 0], ["As", "2g", 0, 0.5, 0.736]], "relaxed_in": "r²SCAN", "starting_structure": "a calculated one from the Alexandria database"}, "values": {"log_moment_slope_with_log_volume": 0.61, "hydrostatic_bulk_modulus_GPa": 92.5}, "ground_state": {"method": "r²SCAN", "program": "dft", "energy_above_hull_meV_per_atom": 16, "magnetic_order": "antiferromagnetic"}, "notes_on_the_results": {"notes": ["With 2% less and more volume (steps of 0.02 in ln V), and the shape and atoms relaxed, in the same magnetic order, the pressure changes by +1.93 and −1.77 GPa, which is a bulk modulus of 92.5 GPa. Each 1% of volume changes a by 0.39% and c by 0.22%.", "The integral of the spin density's size, which is 2.32 μB per atom, changes by −1.24% when squeezed and by +1.19% when stretched, so d ln m/d ln V is 0.61."]}, "run_times": {"this_property": ["r²SCAN relaxation in a fixed cell, 5 runs (12 atoms, 486 k-points, spin-polarised): from 26 s (2 steps) to 41 s (4 steps) on 16 vCPUs (Intel Xeon), summing to 2.5 min."]}}